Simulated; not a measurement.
{"formula": "KZnF3", "space_group": "Pm-3m", "property": "the elastic constants, and the bulk, shear and Young's moduli", "method": {"name": "small strains, starting from the crystal as relaxed in vdW-DF3-opt2", "program": "VASP 6.6.1", "run_in": "vdW-DF3-opt2", "as_run": ["VASP strained the relaxed crystal, in vdW-DF3-opt2."], "in_general": "The cell is strained slightly along each independent direction, its atoms are relaxed, and the elastic constants are read from the stresses, in the ground state's own method and magnetic order. The moduli are Hill's means for a dense polycrystal at 0 K. They say how a perfect crystal gives at first, and nothing of when it yields or breaks. Our DFT code, VASP or ABINIT gives the forces and stresses, and our own scripts fit the constants to them. Outside our DFT code they also relax the atoms, and they correct VASP's stress for its cutoff."}, "notes": ["VASP strained the relaxed crystal, in vdW-DF3-opt2."], "values": {"bulk_modulus_in_GPa": 79, "shear_modulus_in_GPa": 37, "Young's_modulus_in_GPa": 96}, "structure": {"cell": {"a": 4.067}, "sites": [["K", "1a", 0, 0, 0], ["Zn", "1b", 0.5, 0.5, 0.5], ["F", "3c", 0, 0.5, 0.5]], "relaxed_in": "vdW-DF3-opt2", "starting_structure": "a measured one from the Crystallography Open Database"}, "notes_on_the_results": {"notes": ["Elastic constants in GPa (atoms relaxed under strains of about 1%): C₁₁ = 136, C₁₂ = 51.1, C₄₄ = 33.9.", "A polycrystal, by Hill's mean: bulk modulus 79.3 GPa, shear modulus 37.0 GPa, Young's modulus 96.1 GPa, Poisson's ratio 0.30."]}, "run_times": {"this_calculation": ["The learned potential PET-OMat, finite-difference Hessian to precondition DFT's relaxation, 2 runs (5 atoms): 1 s each on 4 vCPUs (AMD EPYC).", "VASP, vdW-DF3-opt2 relaxation in a fixed cell for the elastic constants, 2 runs (5 atoms, 256 k-points, 1 step): 29 to 31 s each on 16 vCPUs (AMD EPYC).", "Together these used 16 vCPU-minutes."]}}